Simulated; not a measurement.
{"formula": "Fe3P", "space_group": "I-4", "property": "pair of antisites", "of": {"defect": "Fe and P on each other's sites", "charge": 0}, "method": {"name": "r²SCAN supercell, relaxed in a fixed cell", "program": "dft", "known_error": "It wasn't checked against measurement; in our tests larger cells changed it by up to 0.52 eV, and may change it by more where the two atoms aren't neighbours or leave their sites."}, "notes": ["Two nearby atoms of unlike elements, from among Fe and P, were exchanged in a ferromagnetic supercell of 96 atoms that repeats every 10.1 Å, and all atoms were relaxed in the fixed cell.", "An element's sites are numbered in the order in which the structure lists them.", "The remaining notes are on the crystal's structure and ground state.", "r²SCAN can give a metal moments that are too large, or that the real one lacks, and can choose the wrong order."], "structure": {"cell": {"a": 9.115, "c": 4.377}, "sites": [["Fe", "8g", 0.0121, 0.1422, 0.2465], ["Fe", "8g", 0.0855, 0.5991, 0.0123], ["Fe", "8g", 0.1859, 0.7121, 0.4904], ["P", "8g", 0.0252, 0.2086, 0.7445]], "relaxed_in": "r²SCAN", "starting_structure": "a calculated one from the Materials Project"}, "values": {"energy_to_exchange_two_nearby_atoms_eV": 2.24}, "ground_state": {"method": "r²SCAN", "program": "dft", "energy_above_hull_meV_per_atom": 0, "magnetic_order": "ferromagnetic"}, "notes_on_the_results": {"notes": ["The cheapest pair is Fe2–P (2.34 Å), whose exchange takes 2.24 eV.", "The mean distance to the atoms that were nearest to each site goes from 2.38 to 2.43 Å with P on Fe2's site (3 Fe and 1 P, which end at 2.23 to 2.96 Å) and from 2.30 to 2.37 Å with Fe on P's site (7 Fe and 1 P, which end at 2.23 to 2.45 Å). Those atoms are each site's nearest before the swap, and needn't be so afterwards. The distances that shorten by 0.4 Å or more, to under 3.6 Å, are 6 Fe–Fe from 3.25 to 2.75 Å, 17 Fe–Fe from 3.24 to 2.80 Å, 22 Fe–P from 3.27 to 2.61 Å, 1 Fe–P from 3.27 to 2.67 Å and 1 P–P from 3.79 to 3.29 Å.", "The exchanged atoms' moments: Fe +2.6 μB, against +2.7 on its own site. Each is counted in a sphere whose size follows the atom's shortest bond, so part of a change can come from that.", "A learned potential (PET-OMat) gave DFT its first guesses, and found no other low minimum by pushing the atoms around this pair, leaving aside any in which it goes back. Also relaxed: Fe2–P (2.29 Å), at the same energy; Fe3–P (2.27 Å), 0.39 eV higher; Fe3–P (2.34 Å), 0.39 eV higher; Fe3–P (2.61 Å), 0.86 eV higher. Part of that comparison is only on the relaxation's coarser k-points. Further pairs were relaxed only with that potential, which puts Fe1–P (2.27 Å), Fe1–P (2.35 Å) and Fe1–P (2.28 Å) higher, though it can misrank them. The relaxation kept any symmetry that the pair has, which may be all that stops its atoms from going back."]}, "run_times": {"this_property": ["The learned potential PET-OMat, relaxations of a supercell with an antisite pair (96 atoms, 8 defect positions): 84 s on 16 vCPUs (AMD EPYC).", "r²SCAN relaxation in a fixed cell, 6 runs (96 atoms, 18 k-points, spin-polarised): from 6.0 min to 8.3 min (both of those: 6 steps) on 16 vCPUs (AMD EPYC), summing to 42 min.", "r²SCAN single point, 6 runs (spin-polarised): from 3.5 min (16 atoms, 1,050 k-points) to 22 min (96 atoms, 18 k-points) on 16 vCPUs (AMD EPYC), summing to 71 min.", "r²SCAN single point (16 atoms, 108 k-points, spin-polarised): 25 s on 4 vCPUs (AMD EPYC).", "r²SCAN single point, 3 runs (96 atoms, 175 k-points, spin-polarised): 15 to 24 min each on 32 vCPUs (Intel Xeon), summing to 58 min.", "Together these used 61 vCPU-hours.", "Its runs, timed or not, include those on the perfect crystal."]}}